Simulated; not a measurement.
{"title": "Diffusion of La through Ni₂Si, by Ni vacancies", "series": ["Guests in Ni₂Si, on the Ni site", "La in silicides, on a metal's site"], "method": "Plane-wave PAW DFT in our DFT code, in a neutral periodic cell of the ideal crystal, of fixed size, at 0 K, with no zero-point energy or spin–orbit coupling. The learned potential PET-OMat-S 1.0 proposed starting structures, and gives none of the values. r²SCAN relaxed them with quicker settings: a 2×2×2 k-mesh, a smearing of 0.2 eV, coarser grids, larger cores for a host's late metals, and plane waves that fade out around 390 eV. r²SCAN's energies are single points at those structures, on a 7×7×6 mesh (interpolated from a coarser one) with that cutoff at 510 eV and a search for lower electronic and magnetic states, and are extrapolated from a smearing of 0.1 eV to none. PBEsol, RPBE and optB86b-vdW gave single points on the coarse mesh, with spin only where r²SCAN has moments and with those structures stretched to each one's own lattice, and take r²SCAN's correction for the mesh.", "search": "The potential found 48 forms and tried 131 paths between them. r²SCAN then made 34 relaxations, screened the saddles that could matter by single points, and made 25 climbing-image elastic bands, from bent starts. No saddle's vibrations were calculated. The search allows one vacancy, within 4.6 Å of the guest, and at most one host atom on a wrong site, so it leaves out clusters of vacancies. This is diffusion through the perfect lattice, while in a real film grain boundaries are often much faster.", "definitions": "The migration barrier is the highest saddle of the lowest path found on which the guest can travel without end, over the defect's lowest form. The pair has to travel as a whole, so the vacancy must also get round the guest, or leave it and come back. A binding energy is positive where the two attract. The activation energies are the highest saddle over the lone guest on its site, with and without the cost of making the vacancy, and hold at low temperature while few guests are paired. But where a vacancy costs less than the binding energy, most guests on these sites are paired in equilibrium, so the one with equilibrium vacancies counts from the pair, and equals the migration barrier. Clusters aren't allowed for. A guest that prefers another sort of site has to pay that difference too. A removed host atom goes to a reservoir at either of two limits. Each is where the host meets that pure element (face-centred cubic Ni; diamond-cubic Si) or, if that comes first, where the other element's vacancies cost nothing. Each method has its own limits, which are named as in r²SCAN. These are outer bounds, which ignore antisites, the host's other compounds and any that the guest would form. A relaxation volume is by how much the defect would swell the crystal at a fixed shape (which the bulk modulus also assumes), and directions are on the conventional cell's three axes.", "known_errors": "Against measurements, the main method's activation energies with equilibrium vacancies, taken at a pure element's chemical potential or midway between the two and not at these records' narrower limits, were 51% off on average (2.25 eV, and at worst 101% too high, for Mo in MoSi₂) for 10 cases in TiC, ZrC, NbC, NiAl, MoSi₂, TiSi₂, CoSi₂ and TiN, and 9 were too high. That misses our mark for the values. The other functionals erred alike. The cell's size and the search's limits explain a part. The rest, which wasn't tested, is probably that real samples are off stoichiometry, and diffuse by clusters of defects or along boundaries. So diffusion in a real film may be many decades faster. The barrier wasn't checked apart from the other terms. In tests, a final mesh 1.6 times as dense moved 9 barriers by 0.01 eV on average (0.4% of their size, and 0.03 eV at most), and 21 vacancies' formation energies by 0.03 eV on average (1.4% of their size, and 0.13 eV at most). Cells of twice the size moved 14 barriers by 0.09 eV on average (3.0% of their size, and 0.39 eV at most), and 12 vacancies' formation energies by 0.07 eV on average (2.3% of their size, and 0.29 eV at most). VASP in our DFT code's place moved 7 barriers by 0.01 eV on average (0.3% of their size, and 0.02 eV at most), and 4 vacancies' formation energies by 0.01 eV on average (0.3% of their size, and 0.02 eV at most). The search can miss a lower path or form. Of 53 routes that a test searched again, twice as hard and with other potentials, 4 ended with a saddle or a resting form over 0.1 eV lower, and 2 with one that much higher, by up to 23% of the barrier. Binding energies are less sure in proportion. The denser mesh moved 7 of them by 0.03 eV on average (9% of their size, and 0.06 eV at most), and the larger cells moved 10 by 0.04 eV (10%, and 0.14 eV at most).", "doubts": ["Some of these results are doubtful; see the notes after them."], "host": {"name": "Ni₂Si", "structure": "Co₂Si type", "space_group": "Pnma (62)", "r²SCAN lattice constants, Å": [4.93, 3.698, 7.01], "r²SCAN bulk modulus, GPa": 219, "supercell": "96 sites, at least 10.19 Å from their images", "formation energy, eV per atom": {"r²SCAN": -0.53, "PBEsol": -0.62, "RPBE": -0.51, "optB86b-vdW": -0.54}, "r²SCAN mean Bader charges, e": {"Ni": -0.28, "Si": 0.56}, "r²SCAN chemical potentials, in eV from the pure elements'": {"Ni-rich": {"Ni": 0.0, "Si": -1.58}, "Si-rich": {"Ni": -0.79, "Si": 0.0}}}, "values": {"migration barrier, eV": {"r²SCAN": 2.4, "PBEsol": 2.49, "RPBE": 1.94, "optB86b-vdW": 2.15}, "vacancy's formation energy, eV": {"against pure Ni": {"r²SCAN": 1.15, "PBEsol": 1.26, "RPBE": 1.13, "optB86b-vdW": 1.16}, "Ni-rich": {"r²SCAN": 1.15, "PBEsol": 1.26, "RPBE": 1.13, "optB86b-vdW": 1.16}, "Si-rich": {"r²SCAN": 0.36, "PBEsol": 0.32, "RPBE": 0.36, "optB86b-vdW": 0.36}}, "activation energy with equilibrium vacancies, eV": {"Ni-rich": {"r²SCAN": 2.4, "PBEsol": 2.49, "RPBE": 1.94, "optB86b-vdW": 2.15}, "Si-rich": {"r²SCAN": 2.4, "PBEsol": 2.49, "RPBE": 1.94, "optB86b-vdW": 2.15}}, "binding energy of the lowest pair, eV": {"r²SCAN": 1.81, "PBEsol": 1.64, "RPBE": 1.32, "optB86b-vdW": 1.44}, "activation energy at a fixed concentration of vacancies, eV": {"r²SCAN": 0.59, "PBEsol": 0.85, "RPBE": 0.62, "optB86b-vdW": 0.71}, "the path's highest hop that moves the guest": {"in which": "an atom of Ni moves 2.84 Å, an atom of Si moves 2.4 Å and the guest moves 1.23 Å", "its top over the lowest pair, eV": {"r²SCAN": 2.4, "PBEsol": 2.46, "RPBE": 1.9, "optB86b-vdW": 2.13}}, "directions": "That barrier is for travel along [0 1 0] or any equivalent. A vacancy that goes further than 4.6 Å from the guest wasn't tried, and might open more directions at that barrier.", "migration barrier in all three dimensions (an upper bound), eV": {"r²SCAN": 2.67, "PBEsol": 2.49, "RPBE": 2.11, "optB86b-vdW": 2.25}, "agreement": "r²SCAN, PBEsol, RPBE and optB86b-vdW put the migration barrier from 1.94 to 2.49 eV, a spread of 23% of r²SCAN's value."}, "rates": {"about": "Each is log₁₀ of a rate in s⁻¹, as ν exp(−E/kT) with that functional's energy. ν is 3.2 THz, the frequency in a sine-shaped well of the limiting hop's r²SCAN height, length and mass. That leaves out the entropy and the number of equivalent hops, which can add two or more decades, and an error of 0.1 eV is 0.75 decades at 400 °C.", "one pair's passages over the highest saddle": {"100 °C": {"r²SCAN": -19.9, "PBEsol": -21.1, "RPBE": -13.7, "optB86b-vdW": -16.5}, "400 °C": {"r²SCAN": -5.4, "PBEsol": -6.1, "RPBE": -2.0, "optB86b-vdW": -3.6}, "800 °C": {"r²SCAN": 1.2, "PBEsol": 0.8, "RPBE": 3.4, "optB86b-vdW": 2.4}}}, "the lowest form, in r²SCAN": {"form": "The guest lies off the sites, 1.04 Å from the nearest. Empty or shared sites: Si (1.0 Å from the guest), Ni (1.3 Å from the guest). An atom of Si (3.1 Å from the guest) stands on a site of Ni.", "guest's nearest atoms' distances, Å": {"Ni": [2.5, 2.56, 2.57, 2.66, 2.89, 2.9, 2.98, 3.12, 3.22], "Si": [3.0, 3.01, 3.08, 3.12, 3.18]}, "guest's Bader charge, e": 1.26, "guest's Bader volume, Å³": 17.3, "guest's moment, μB": 0.0, "relaxation volume, Å³": 16.8, "atoms around the guest (x y z from it, Å)": "Ni 1.76 1.21 -1.30; Ni -2.37 -0.97 -0.10; Ni 1.31 -0.85 2.04; Ni -0.87 1.34 -2.12; Ni -1.32 -0.93 2.40; Ni -0.25 -2.79 0.75; Ni 0.35 -0.89 -2.82; Si 0.35 2.92 -0.61; Si 2.58 1.04 1.15; Si -2.70 1.03 1.08; Ni 3.02 -0.78 -0.12; Si -0.88 -2.60 -1.48; Si -0.11 1.01 3.02; Ni 1.44 -2.62 -1.19; Si -2.06 -0.67 -2.45; Ni -1.90 2.82 -0.15; Ni 1.12 2.76 1.65"}, "the highest saddle, in r²SCAN": {"on a hop in which": "an atom of Ni moves 2.84 Å, an atom of Si moves 2.4 Å and the guest moves 1.23 Å", "guest's nearest atoms' distances, Å": {"Ni": [2.64, 2.66, 2.75, 2.76, 2.79, 2.83, 3.08, 3.08, 3.22, 3.29], "Si": [2.67, 2.74, 2.83, 2.83, 3.18, 3.31]}, "guest's Bader charge, e": 1.15, "guest's Bader volume, Å³": 17.0, "guest's moment, μB": 0.0, "relaxation volume, Å³": 26.4, "atoms around the guest (x y z from it, Å)": "Ni -2.21 -1.44 -0.12; Ni -0.26 0.74 -2.54; Si 1.57 -1.85 -1.13; Si -2.57 0.54 0.79; Ni -0.77 -1.63 2.07; Ni 1.87 -1.54 1.33; Ni -1.41 2.35 -0.53; Si 1.00 2.39 -1.13; Ni 2.24 0.42 -1.68; Si 0.37 0.40 2.78; Ni -0.72 2.29 1.92; Ni 1.72 2.25 1.22; Si 3.09 0.43 0.63; Ni -2.75 0.41 -1.61; Ni 0.35 -3.27 0.24; Si -1.47 -1.31 -2.66"}, "path": {"about": "Energies here are r²SCAN's with the quicker settings, over form A, which is the lowest with the final ones. These hops can be repeated without end, and each round advances the guest by 1.85 Å along [0 1 0] on average.", "forms": {"A": {"energy, eV": 0.0, "form": "The guest lies off the sites, 1.04 Å from the nearest. Empty or shared sites: Si (1.0 Å from the guest), Ni (1.3 Å from the guest). An atom of Si (3.1 Å from the guest) stands on a site of Ni."}, "B": {"energy, eV": 0.64, "form": "The guest lies off the sites, 1.32 Å from the nearest. Empty or shared sites: Ni (1.3 Å from the guest), Ni (1.3 Å from the guest), Si (1.9 Å from the guest), Si (1.9 Å from the guest). An atom of Si (2.6 Å from the guest) lies off the sites, 2.11 Å from an atom of Ni. An atom of Si (2.6 Å from the guest) lies off the sites, 2.11 Å from an atom of Ni."}, "C": {"energy, eV": 0.8, "form": "The guest lies off the sites, 0.9 Å from the nearest. Empty or shared sites: Si (0.9 Å from the guest), Ni (1.4 Å from the guest). An atom of Si (3.1 Å from the guest) stands on a site of Ni."}, "D": {"energy, eV": 0.95, "form": "The guest lies off the sites, 1.24 Å from the nearest. Empty or shared sites: Ni (1.2 Å from the guest), Ni (1.5 Å from the guest), Si (1.6 Å from the guest), Ni (3.8 Å from the guest). An atom of Si (2.7 Å from the guest) lies off the sites, 2.08 Å from an atom of Ni. An atom of Ni (4.7 Å from the guest) lies off the sites, 2.08 Å from an atom of Si."}, "E": {"energy, eV": 0.2, "form": "The guest lies off the sites, 1.03 Å from the nearest. Empty or shared sites: Ni (1.0 Å from the guest), Si (1.3 Å from the guest). An atom of Si (3.1 Å from the guest) stands on a site of Ni."}, "F": {"energy, eV": 0.74, "form": "The guest lies off the sites, 1.15 Å from the nearest. Empty or shared sites: Ni (1.1 Å from the guest), Ni (1.4 Å from the guest), Si (1.9 Å from the guest). An atom of Si (2.7 Å from the guest) lies off the sites, 2.12 Å from an atom of Ni."}, "G": {"energy, eV": 1.95, "form": "The guest lies off the sites, 1.14 Å from the nearest. Empty or shared sites: Si (1.1 Å from the guest), Ni (1.3 Å from the guest), Ni (1.9 Å from the guest), Ni (3.5 Å from the guest). An atom of Si (3.2 Å from the guest) lies off the sites, 2.04 Å from an atom of Ni. An atom of Ni (3.3 Å from the guest) lies off the sites, 2.04 Å from an atom of Si."}, "H": {"energy, eV": 0.2, "form": "The guest lies off the sites, 1.09 Å from the nearest. Empty or shared sites: Si (1.1 Å from the guest), Ni (1.2 Å from the guest). An atom of Si (3.4 Å from the guest) stands on a site of Ni."}}, "hops": [{"from": "A", "to": "B", "in which": "an atom of Ni moves 2.81 Å, an atom of Si moves 2.53 Å and the guest moves 1.12 Å", "top, eV": 2.17}, {"from": "B", "to": "C", "in which": "an atom of Ni moves 2.84 Å, an atom of Si moves 2.4 Å and the guest moves 1.23 Å", "top, eV": 2.44}, {"from": "C", "to": "D", "in which": "an atom of Ni moves 2.61 Å, an atom of Si moves 2.32 Å, the guest moves 1.67 Å and an atom of Si moves 1.05 Å", "top, eV": 2.02}, {"from": "D", "to": "E", "in which": "an atom of Ni moves 2.48 Å, an atom of Si moves 2.39 Å and the guest moves 1.06 Å", "top, eV": 1.61}, {"from": "E", "to": "F", "in which": "an atom of Ni moves 2.55 Å, an atom of Si moves 2.1 Å and the guest moves 1.16 Å", "top, eV": 1.66}, {"from": "F", "to": "G", "in which": "an atom of Si moves 1.31 Å and an atom of Ni moves 1.03 Å", "top, eV": 2.03}, {"from": "G", "to": "H", "in which": "an atom of Ni moves 2.47 Å, an atom of Ni moves 1.77 Å and an atom of Si moves 1.16 Å", "top, eV": 2.32}, {"from": "H", "to": "G", "in which": "an atom of Ni moves 2.47 Å, an atom of Ni moves 1.77 Å and an atom of Si moves 1.16 Å", "top, eV": 2.32}, {"from": "G", "to": "F", "in which": "an atom of Si moves 1.31 Å and an atom of Ni moves 1.03 Å", "top, eV": 2.03}, {"from": "F", "to": "E", "in which": "an atom of Ni moves 2.55 Å, an atom of Si moves 2.1 Å and the guest moves 1.16 Å", "top, eV": 1.66}, {"from": "E", "to": "D", "in which": "an atom of Ni moves 2.48 Å, an atom of Si moves 2.39 Å and the guest moves 1.06 Å", "top, eV": 1.61}, {"from": "D", "to": "C", "in which": "an atom of Ni moves 2.61 Å, an atom of Si moves 2.32 Å, the guest moves 1.67 Å and an atom of Si moves 1.05 Å", "top, eV": 2.02}, {"from": "C", "to": "B", "in which": "an atom of Ni moves 2.84 Å, an atom of Si moves 2.4 Å and the guest moves 1.23 Å", "top, eV": 2.44}, {"from": "B", "to": "A", "in which": "an atom of Ni moves 2.81 Å, an atom of Si moves 2.53 Å and the guest moves 1.12 Å", "top, eV": 2.17}]}, "notes_on_the_results": {"doubts": ["With the highest saddle the whole cell distorts (its far half by 0.13 Å), so that energy may depend much on the cell's size.", "The host's atoms are arranged otherwise in the lowest pair than round the lone vacancy. The other methods take r²SCAN's choice for each, which may itself make their binding energies differ."]}, "run_times": ["r²SCAN relaxation of the perfect supercell, in our DFT code (96 atoms): 31 s on 16 vCPUs (AMD EPYC).", "r²SCAN single points at the full cutoff, on the fine mesh with a search for lower electronic states, and on the coarse mesh, in our DFT code, 8 runs (95 to 96 atoms): 29 to 38 s each on one H100.", "single points in PBEsol, RPBE, optB86b-vdW, in our DFT code, 4 runs (95 to 96 atoms): 11 to 28 s each on one H100.", "relaxations of a reference crystal or molecule in each functional, in our DFT code, 8 runs (1 to 12 atoms): 6 to 52 s each on 8 vCPUs (AMD EPYC).", "a search for forms and paths with the learned potential PET-OMat-S 1.0, which only proposes structures (95 atoms): 1,182 s on 8 vCPUs (AMD EPYC).", "a stretch of the search for the lowest path, which is many r²SCAN relaxations and elastic bands, in our DFT code (95 atoms): 349 s on one H100.", "a search for single sites' forms with the learned potential PET-OMat-S 1.0, which only proposes structures, 2 runs (95 to 96 atoms): 92 to 501 s each on 4 vCPUs (AMD EPYC).", "r²SCAN relaxations of one site, in our DFT code, 2 runs (95 to 96 atoms): 98 to 171 s each on 8 vCPUs (AMD EPYC, AMD EPYC 9755)."]}